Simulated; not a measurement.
{"formula": "SrCaMgSbAs", "space_group": "Cmc2_1", "property": "point defect", "of": {"defect": "La on Ca's site"}, "method": {"name": "HSE06 supercell at one k-point, with the atoms held where r²SCAN+rVV10 left them after a search in PBEsol, and corrected for its size", "program": "VASP 6.6.1, with our DFT code for the band gap and the permittivities, and pydefect 0.10.1 for the correction"}, "notes": ["Charges from +1 to −1 were calculated, in a supercell of 50 atoms whose images lie 11.7 Å apart. There, at one mean-value k-point, away from Γ, VASP relaxed ten defect structures with PBEsol, and then, with r²SCAN+rVV10, the best at each charge that the defect held. A relaxation stops, often at its first step in the second functional, once it is predicted to gain under 4 meV more in the first or 8 meV in the second, and that gain is counted. One that runs out of steps may have up to 50 meV left. The size correction (after Kumagai and Oba) uses a static permittivity of 13.5 to 15.1 by axis.", "Only the nearest neighbours are listed, so longer bonds may be left out.", "A shallow level's depth isn't the hybrid's own, since the model takes its mass and permittivity from the study in r²SCAN.", "The remaining notes are on the crystal's structure and ground state.", "The gap in r²SCAN+rVV10 is typically 20 to 30% too narrow, by our tests.", "With spin–orbit coupling a gap in r²SCAN+rVV10 is usually too narrow, so it needn't be nearer the real one than the gap without."], "caution": "Some of these results are doubtful; see the notes after them.", "values": {"host_band_gap_eV": 1.56, "stable_charges": [1, 0], "transition_levels": [{"charges": "+1/0", "above_valence_band_eV": 1.54, "below_conduction_band_eV": 0.02, "kind": "shallow donor"}]}, "structure": {"cell": {"a": 4.494, "b": 17.094, "c": 7.605}, "sites": [["Sr", "4a", 0, 0.2106, 0], ["Ca", "4a", 0, 0.0344, 0.3557], ["Mg", "4a", 0, 0.4036, 0.1879], ["Sb", "4a", 0, 0.4348, 0.5639], ["As", "4a", 0, 0.1676, 0.5975]], "relaxed_in": "r²SCAN+rVV10", "starting_structure": "a calculated one from the Open Quantum Materials Database"}, "ground_state": {"method": "r²SCAN+rVV10", "program": "our DFT code", "energy_above_hull_meV_per_atom": 0, "magnetic_order": "none"}, "notes_on_the_results": {"notes": ["VASP then ran HSE06 on two of the defect's structures and on the perfect cell, with the atoms held. Those are the states that were stable in r²SCAN or might become so, with any other spin that lay lowest in PBEsol but that neither of the two could hold, and the hybrid hasn't tested any other charge. The valence-band top is the perfect cell's highest level, moved by r²SCAN's step from its k-point to the true top, and the gap of 1.6 eV is HSE06's by our DFT code. These values leave out spin–orbit coupling, which narrows the ground state's gap by 0.14 eV.", "As the Fermi level rises through the gap, the defect's charge goes from +1 to 0. (+1/0) is shallow: no deeper state of its electron was found, and a hydrogen-like model with a calculated band mass of 0.33 free-electron masses binds it by roughly 0.022 eV. No negative state was found to be stable in the gap.", "Counting from the valence-band top, the study from r²SCAN+rVV10's energies, in the same gap, has (+1/0) shallow, about 0.022 eV from the conduction-band bottom by a hydrogen-like model.", "At a charge of +1, it has 1 As at 2.94 Å, 4 Sb at 3.21 to 3.24 Å and 4 Mg at 3.44 to 3.62 Å, where Ca had 1 As at 2.93 Å, 4 Sb at 3.20 to 3.23 Å and 4 Mg at 3.42 to 3.54 Å.", "Where La has a partly filled d or f shell, its levels are less sure, since its structures and spins come from semilocal functionals, and a hybrid too can misplace such a shell. At a charge of −1 the extra electrons spread widely from each of the search's usual starting structures that settled in PBEsol, whose conduction band lies too low. So four distorted starting structures were relaxed again at a k-point where that band lies 0.13 eV higher. None gave a settled structure with those electrons localised in the gap. A DX centre isn't ruled out."], "on_the_method": {"known_error": "Twenty donors' levels were 0.13 eV from measured ones on average, but the eight deeper than 0.1 eV were 0.3 off and the worst 1.2."}}, "run_times": {"this_property": ["Our DFT code, r²SCAN single point, 2 runs (10 atoms): 16 s (45 k-points) and 40 s (160 k-points) on 4 vCPUs (Intel Xeon).", "Our DFT code, r²SCAN single point with band energies, 2 runs (10 atoms, 45 k-points): 20 s (bands at 8 k-points) and 54 s (bands at 62 k-points) on 4 vCPUs (Intel Xeon).", "Our DFT code, HSE06 single point with band energies (10 atoms, 48 k-points, bands at 1 k-point): 2.4 min on 16 vCPUs (Intel Xeon).", "Our DFT code, r²SCAN single point with band energies (10 atoms, 80 k-points, bands at 4 k-points): 21 s on 4 vCPUs (Intel Xeon).", "Our DFT code, r²SCAN DFPT Γ-point phonons, permittivity and Born charges with their ground state (10 atoms, 80 k-points, further k-points of its own for the field's response): 56 s on 16 vCPUs (AMD EPYC).", "pydefect, finite-size charge corrections, 11 runs: 2 to 3 s each on 4 vCPUs, summing to 23 s.", "Its runs, timed or not, include those on the perfect crystal, and the semilocal search for the defect's structures."]}}